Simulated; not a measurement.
{"material": "amorphous SiO₂/largely crystalline HfO₂ with an oxide layer of 75% Ge and 25% Mg", "family": "dipole layers between amorphous silica and largely crystalline hafnia", "design": {"dopant": "Mg", "codopant": "Ge", "share": 75}, "added_cations_1e14_per_cm2": {"Ge": 5.44, "Mg": 1.81}, "method": "Learned potentials made this structure. NEP89 quenched the two films, and PET-MAD relaxed them, and then, with every mass set to 25 u, melted the middle of the stack at 5000 K, held it at 3200 K for 4.5 ps, cooled it to 1400 K in 9 ps and then to 100 K, and relaxed it. r²SCAN at 500 eV (PAW, Γ point, dipole correction) then relaxed it for up to 12 steps, towards 0.12 eV/Å. Atoms tagged 0 stayed where the potentials put them, and those tagged 2 moved as one body. The undoped stacks' and crystalline oxides' values were calculated beforehand in the DFT code, with the same PAW files. A threshold shift is the vacuum step of a blank, which is the same stack with a layer of HfO₂, less this stack's.", "check_against_measurements": "This method missed its check: for six elements, differences between mean shifts were 0.32 V off, where 0.25 was allowed and predicting no change gives 0.44. That supports a large change's direction, and not its size. The other quantities are unchecked. No measured shift was compared for Ge.", "limits": "There is no silicon channel, gate metal or fixed charge, and the layer was put at the interface by hand. The potentials have no explicit long-range electrostatics. PET-MAD's energies favour large dipoles more than r²SCAN's do, so it probably exaggerates differences between layers. The slab's free faces can set its gap. The melt's height is fixed by an assumed volume for each oxide, which the added thickness mostly repeats.", "note": "This is one small glass. Its step scatters from glass to glass by 0.6 to 1.2 V, depending on the layer, so only the mean of many is a prediction. A state's shares are as the DFT code divides it among the atoms, and another division would give other shares.", "zero_of_the_shifts": "The blank only adds HfO₂ to HfO₂, which should shift nothing, yet its vacuum step lies 0.26 ± 0.05 V from that of the stack with no layer, for an unknown cause. So the zero of these shifts is unsure by about that much, and those from the blank were mostly more negative than the measured ones. This layer's mean shift is negative from the blank and positive from the stack with no layer, so the calculation doesn't show which way it moves a threshold.", "threshold_shift_of_all_cells_V": {"mean": -0.193, "standard_error": 0.07, "cells": 127, "mean_from_the_stack_with_no_layer": 0.063}, "r2SCAN": {"vacuum_step_hafnia_less_silica_eV": -1.085, "slab_gap_eV": 3.396, "highest_filled_state_shares": {"O": 0.95, "Si": 0.0, "Hf": 0.05, "Ge": 0.0, "Mg": 0.0}, "lowest_empty_state_shares": {"O": 0.59, "Si": 0.05, "Hf": 0.11, "Ge": 0.24, "Mg": 0.01}, "threshold_shift_V": -0.738, "largest_force_left_eV_per_angstrom": 0.185, "dopants": {"Ge": {"effective_coordination_number": 4.08, "oxygen_bond_angstrom": 1.771, "share_of_its_oxygens_on_Si": 0.32, "share_of_its_oxygens_on_Hf": 0.55}, "Mg": {"effective_coordination_number": 3.98, "oxygen_bond_angstrom": 1.987, "share_of_its_oxygens_on_Si": 0.56, "share_of_its_oxygens_on_Hf": 0.56}}, "Si_O_Si_bridges": 41, "oxygens_on_one_Si": 14, "O_O_bonds": 0}, "structure_from_the_learned_potentials": {"cell_angstrom": [10.5, 10.5, 29.0], "elements": "O O Si O O O O O O Si Si Si Si O O Si O Si O O O Si Si O O Si O O Si O O O O Si O Si Si O O Si O O O O O O O O Si O O O Si O O O O Si Si Si Si O Si Si O O O O O Si O O Hf O O Hf O Hf Hf O O O Hf Hf O O Hf O Hf O Hf O O O Hf O Hf O O O O O Hf O O O O O O O O O O O O O O O O Hf O O Hf Hf O O O Hf O O Hf Hf O O O Hf O O Hf Hf O Hf Hf Hf Ge Ge Mg O Ge O Ge O Ge O O Ge O O O O O O Mg O O O", "tags": "1100100101001000111011101110101010011110011010010110010101100001001110102121212121212111222222121111122122221112111121111112112222112222122121221111111111111111111111", "positions_angstrom": [[10.078, 4.935, 12.85], [4.701, 8.308, 10.035], [0.344, 5.976, 6.306], [9.718, 9.804, 5.495], [5.841, 2.914, 14.835], [4.152, 6.838, 7.993], [7.251, 0.693, 5.379], [7.839, 4.256, 11.831], [0.529, 8.757, 7.613], [5.726, 8.74, 11.228], [0.458, 9.596, 8.985], [3.5, 6.407, 6.566], [4.473, 5.156, 11.412], [6.832, 5.11, 6.856], [0.654, 3.058, 8.038], [5.507, 4.121, 6.724], [6.871, 0.382, 9.771], [8.857, 8.261, 10.888], [7.832, 5.371, 9.255], [6.113, 8.684, 7.999], [2.908, 2.195, 8.862], [4.176, 3.053, 9.371], [7.546, 5.515, 10.818], [4.323, 5.068, 6.109], [9.961, 8.684, 12.027], [0.95, 9.355, 11.909], [8.412, 3.917, 14.666], [5.189, 3.599, 8.232], [1.276, 2.06, 9.15], [5.562, 2.706, 5.852], [3.728, 4.376, 10.219], [8.28, 10.356, 7.582], [5.138, 10.212, 11.571], [6.818, 10.139, 8.265], [4.544, 0.043, 5.463], [3.705, 0.339, 15.848], [0.877, 4.987, 13.786], [5.735, 7.891, 12.563], [9.536, 8.891, 9.555], [5.759, 1.071, 6.016], [3.595, 9.379, 7.613], [3.595, 6.441, 11.855], [5.039, 2.156, 10.409], [9.48, 6.137, 7.236], [3.389, 0.354, 19.971], [8.721, 3.647, 7.586], [3.735, 7.748, 5.604], [1.388, 9.462, 10.342], [0.486, 8.895, 5.979], [0.97, 2.314, 10.676], [8.595, 6.685, 11.215], [1.92, 6.02, 6.784], [4.563, 8.34, 8.417], [9.338, 2.362, 13.102], [1.916, 9.595, 5.534], [3.183, 1.869, 16.13], [0.292, 7.362, 5.41], [2.909, 7.236, 13.076], [5.947, 0.984, 10.979], [8.717, 0.44, 6.111], [3.476, 9.358, 5.985], [0.119, 4.393, 5.827], [10.071, 3.192, 6.821], [8.839, 3.908, 13.032], [9.642, 1.796, 6.109], [0.574, 0.648, 8.609], [2.198, 8.592, 12.6], [0.787, 0.17, 12.906], [6.592, 1.532, 12.412], [8.234, 5.179, 7.723], [7.31, 8.754, 10.851], [5.866, 0.78, 7.612], [6.649, 5.824, 22.094], [6.756, 3.291, 19.504], [4.9, 6.938, 21.804], [9.092, 6.944, 19.182], [6.648, 4.451, 23.567], [4.834, 3.697, 19.618], [1.402, 3.16, 23.195], [7.108, 6.503, 19.61], [3.151, 4.451, 23.565], [6.251, 0.339, 19.988], [8.4, 8.411, 23.19], [7.898, 9.425, 16.388], [1.403, 9.666, 21.608], [10.34, 8.419, 19.733], [1.175, 4.17, 19.451], [8.682, 0.696, 19.03], [3.149, 5.824, 22.092], [3.149, 9.701, 23.566], [10.15, 0.578, 22.09], [10.15, 4.454, 23.567], [3.15, 2.01, 23.621], [6.65, 7.26, 23.619], [2.914, 1.493, 18.36], [1.401, 4.415, 21.611], [0.539, 10.198, 14.94], [10.353, 5.685, 20.019], [2.883, 5.672, 20.01], [3.902, 10.304, 17.407], [3.702, 4.603, 15.454], [8.398, 4.416, 21.612], [8.4, 3.16, 23.194], [8.883, 8.013, 17.39], [10.15, 2.012, 23.619], [3.149, 7.26, 23.617], [4.9, 1.689, 21.804], [10.15, 7.263, 23.618], [9.646, 10.49, 16.456], [1.678, 6.324, 13.536], [5.944, 5.7, 10.964], [8.398, 9.665, 21.606], [10.296, 8.371, 14.996], [2.416, 10.025, 15.324], [2.045, 4.982, 17.625], [1.159, 0.182, 18.735], [8.399, 6.94, 21.803], [2.897, 3.001, 19.726], [1.572, 7.584, 17.347], [6.966, 1.539, 18.586], [2.895, 8.408, 19.51], [4.775, 5.208, 18.32], [2.043, 3.649, 15.973], [6.65, 0.575, 22.094], [4.94, 0.284, 14.776], [4.987, 7.728, 18.244], [10.149, 9.704, 23.56], [1.401, 8.41, 23.191], [4.9, 9.662, 21.61], [1.401, 1.692, 21.804], [10.113, 1.482, 18.05], [0.054, 6.957, 16.386], [4.901, 4.413, 21.609], [6.651, 2.01, 23.62], [6.65, 9.701, 23.566], [4.9, 8.408, 23.193], [1.357, 2.645, 17.637], [8.4, 1.691, 21.803], [3.15, 0.575, 22.095], [3.086, 6.637, 18.336], [1.4, 6.94, 21.802], [4.821, 9.632, 19.224], [10.149, 5.826, 22.095], [4.901, 3.159, 23.192], [1.357, 9.218, 19.75], [8.977, 2.185, 15.081], [8.283, 4.557, 16.633], [7.709, 0.864, 14.882], [6.128, 6.346, 18.16], [6.922, 5.872, 16.766], [4.995, 4.369, 14.329], [6.099, 5.727, 14.234], [5.658, 7.421, 14.217], [8.58, 2.556, 16.893], [0.497, 5.12, 15.391], [6.16, 1.364, 14.098], [4.869, 2.112, 18.312], [0.219, 1.849, 15.263], [6.547, 10.201, 17.54], [4.526, 4.111, 12.668], [10.285, 2.796, 19.547], [9.58, 5.655, 17.627], [0.766, 2.146, 12.525], [6.73, 8.394, 15.14], [3.889, 7.486, 14.37], [1.658, 3.573, 13.785]]}, "structure_after_r2SCAN": {"cell_angstrom": [10.5, 10.5, 29.0], "elements": "O O Si O O O O O O Si Si Si Si O O Si O Si O O O Si Si O O Si O O Si O O O O Si O Si Si O O Si O O O O O O O O Si O O O Si O O O O Si Si Si Si O Si Si O O O O O Si O O Hf O O Hf O Hf Hf O O O Hf Hf O O Hf O Hf O Hf O O O Hf O Hf O O O O O Hf O O O O O O O O O O O O O O O O Hf O O Hf Hf O O O Hf O O Hf Hf O O O Hf O O Hf Hf O Hf Hf Hf Ge Ge Mg O Ge O Ge O Ge O O Ge O O O O O O Mg O O O", "tags": "1100100101001000111011101110101010011110011010010110010101100001001110102121212121212111222222121111122122221112111121111112112222112222122121221111111111111111111111", "positions_angstrom": [[10.295, 4.982, 12.692], [4.745, 8.335, 10.032], [0.344, 5.976, 6.306], [9.718, 9.804, 5.495], [6.21, 2.773, 14.794], [4.152, 6.838, 7.993], [7.251, 0.693, 5.379], [7.982, 4.261, 11.72], [0.529, 8.757, 7.613], [5.707, 8.78, 11.279], [0.458, 9.596, 8.985], [3.5, 6.407, 6.566], [4.538, 4.945, 11.472], [6.832, 5.11, 6.856], [0.654, 3.058, 8.038], [5.507, 4.121, 6.724], [6.903, 0.267, 9.775], [8.882, 8.304, 10.961], [7.797, 5.396, 9.228], [6.113, 8.684, 7.999], [2.948, 2.144, 8.765], [4.193, 2.992, 9.342], [7.538, 5.524, 10.79], [4.323, 5.068, 6.109], [10.126, 8.542, 12.001], [1.129, 9.175, 11.827], [8.646, 3.847, 14.454], [5.189, 3.599, 8.232], [1.325, 2.048, 9.107], [5.562, 2.706, 5.852], [3.737, 4.266, 10.252], [8.28, 10.356, 7.582], [5.13, 10.261, 11.593], [6.818, 10.139, 8.265], [4.544, 0.043, 5.463], [4.047, 0.162, 15.673], [1.05, 4.939, 13.698], [5.383, 7.847, 12.519], [9.499, 8.998, 9.616], [5.759, 1.071, 6.016], [3.595, 9.379, 7.613], [3.535, 6.024, 12.146], [5.1, 2.094, 10.328], [9.48, 6.137, 7.236], [3.603, 0.183, 19.751], [8.721, 3.647, 7.586], [3.735, 7.748, 5.604], [1.479, 9.313, 10.242], [0.486, 8.895, 5.979], [1.11, 2.315, 10.636], [8.556, 6.724, 11.159], [1.92, 6.02, 6.784], [4.563, 8.34, 8.417], [9.588, 2.375, 12.845], [1.916, 9.595, 5.534], [3.45, 1.673, 15.916], [0.292, 7.362, 5.41], [3.064, 7.109, 13.238], [6.008, 0.958, 10.95], [8.717, 0.44, 6.111], [3.476, 9.358, 5.985], [0.119, 4.393, 5.827], [10.071, 3.192, 6.821], [9.067, 3.909, 12.835], [9.642, 1.796, 6.109], [0.574, 0.648, 8.609], [2.367, 8.373, 12.514], [1.047, 0.032, 12.747], [6.8, 1.495, 12.281], [8.234, 5.179, 7.723], [7.352, 8.835, 11.219], [5.866, 0.78, 7.612], [6.909, 5.657, 21.838], [7.057, 3.175, 19.122], [5.16, 6.77, 21.547], [9.36, 6.82, 18.921], [6.908, 4.284, 23.31], [5.158, 3.543, 19.338], [1.662, 2.993, 22.938], [7.37, 6.374, 19.356], [3.411, 4.284, 23.309], [6.477, 0.09, 19.646], [8.66, 8.244, 22.934], [8.401, 9.293, 15.939], [1.663, 9.499, 21.351], [10.583, 8.282, 19.513], [1.466, 4.053, 19.21], [8.93, 0.653, 18.93], [3.409, 5.657, 21.836], [3.41, 9.534, 23.31], [10.41, 0.41, 21.834], [10.41, 4.287, 23.311], [3.41, 1.843, 23.365], [6.91, 7.093, 23.363], [3.187, 1.353, 18.134], [1.662, 4.248, 21.354], [0.901, 10.133, 14.787], [10.612, 5.545, 19.761], [3.132, 5.556, 19.736], [4.275, 10.146, 17.23], [4.003, 4.407, 15.312], [8.658, 4.248, 21.355], [8.66, 2.993, 22.938], [9.17, 7.901, 17.139], [10.41, 1.845, 23.362], [3.409, 7.093, 23.36], [5.16, 1.522, 21.548], [10.41, 7.096, 23.362], [10.08, 10.486, 16.298], [1.732, 6.402, 13.929], [5.934, 5.65, 10.985], [8.658, 9.498, 21.35], [10.362, 8.424, 14.825], [2.779, 9.817, 15.131], [2.317, 4.822, 17.359], [1.421, 0.028, 18.52], [8.66, 6.773, 21.546], [3.189, 2.865, 19.465], [1.794, 7.414, 17.055], [7.212, 1.317, 18.276], [3.106, 8.224, 19.256], [5.046, 5.075, 18.071], [2.301, 3.484, 15.741], [6.91, 0.408, 21.837], [5.276, 0.15, 14.596], [5.25, 7.588, 17.985], [10.409, 9.536, 23.304], [1.661, 8.243, 22.934], [5.16, 9.495, 21.353], [1.662, 1.525, 21.547], [10.374, 1.366, 17.931], [0.3, 6.827, 16.058], [5.161, 4.246, 21.352], [6.911, 1.843, 23.364], [6.911, 9.534, 23.309], [5.161, 8.241, 22.936], [1.603, 2.464, 17.376], [8.66, 1.524, 21.546], [3.41, 0.408, 21.838], [3.34, 6.473, 18.041], [1.66, 6.773, 21.545], [4.982, 9.38, 19.124], [10.409, 5.659, 21.838], [5.161, 2.992, 22.936], [1.594, 9.071, 19.517], [9.327, 2.132, 14.808], [8.595, 4.429, 16.424], [8.141, 0.755, 14.552], [6.401, 6.21, 17.9], [7.187, 5.726, 16.499], [5.321, 4.184, 14.223], [6.296, 5.625, 13.98], [5.826, 7.306, 14.119], [9.007, 2.454, 16.618], [0.575, 4.788, 15.274], [6.503, 1.251, 13.984], [5.127, 1.964, 18.07], [0.59, 1.749, 14.8], [7.109, 10.284, 16.947], [4.844, 3.796, 12.587], [10.631, 2.667, 19.419], [9.873, 5.573, 17.377], [1.025, 2.052, 12.48], [7.062, 8.255, 14.812], [4.077, 7.307, 14.529], [1.964, 3.629, 13.535]]}, "run_times": ["melt and quench of 2 cells with the learned potential PET-MAD, 64 runs (166 atoms): 1,960 to 6,501 s each on 4 vCPUs (AMD EPYC, Intel Xeon).", "r²SCAN relaxation, 128 runs (166 atoms): 92 to 930 s each on 16 vCPUs (AMD EPYC, Intel Xeon).", "HSE06 single point, 4 runs (166 atoms): 463 to 975 s each on 16 vCPUs (AMD EPYC, Intel Xeon)."]}